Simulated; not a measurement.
{"formula": "Mg2Ge", "space_group": "Fm-3m", "property": "the elastic constants, and the bulk, shear and Young's moduli", "method": {"name": "small strains, starting from the crystal as relaxed in BLYP", "program": "our DFT code", "run_in": "BLYP", "as_run": ["Our DFT code strained the relaxed crystal, in BLYP."], "in_general": "The cell is strained slightly along each independent direction, its atoms are relaxed, and the elastic constants are read from the stresses, in the ground state's own method and magnetic order. The moduli are Hill's means for a dense polycrystal at 0 K. They say how a perfect crystal gives at first, and nothing of when it yields or breaks. Our DFT code, VASP or ABINIT gives the forces and stresses, and our own scripts fit the constants to them. Outside our DFT code they also relax the atoms, and they correct VASP's stress for its cutoff."}, "notes": ["Our DFT code strained the relaxed crystal, in BLYP."], "values": {"bulk_modulus_in_GPa": 45, "shear_modulus_in_GPa": 41, "Young's_modulus_in_GPa": 94}, "structure": {"cell": {"a": 6.471}, "sites": [["Mg", "8c", 0.25, 0.25, 0.25], ["Ge", "4a", 0, 0, 0]], "relaxed_in": "BLYP", "starting_structure": "a measured one from the Crystallography Open Database"}, "notes_on_the_results": {"notes": ["Elastic constants in GPa (atoms relaxed under strains of about 1%): C₁₁ = 102, C₁₂ = 17.0, C₄₄ = 39.2.", "A polycrystal, by Hill's mean: bulk modulus 45.5 GPa, shear modulus 40.6 GPa, Young's modulus 93.8 GPa, Poisson's ratio 0.16."]}, "run_times": {"this_calculation": ["Our DFT code, BLYP relaxation in a fixed cell for the elastic constants, 2 runs (3 atoms, 16×16×16 k-mesh, 3 steps): 14 to 32 s each on 16 vCPUs (Intel Xeon)."]}}